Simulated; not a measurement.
{"formula": "C7H6Cu2I2N2", "space_group": "P2_1/c", "property": "refractive index and optical absorption", "method": {"name": "r²SCAN+rVV10 by independent particles, moved to HSE06's gap, without excitons, local fields, phonons or spin–orbit coupling", "program": "dft", "known_error": "In our tests on 54 crystals with direct gaps over 1.2 eV, it missed the refractive index measured below the gap by 3% on average, while Abbe numbers were about a quarter too high, and absorption near the edge was often only half the measured."}, "notes": ["Local fields would lower the index and the absorption most for light polarised perpendicular to its chains. If p, d or f levels of I form a band edge, spin–orbit coupling mixes them, which can brighten a weak or forbidden transition, though not one that parity forbids, and can shrink the spread between polarisations.", "The onsets share the error of HSE06's gap. In our tests on 80 compounds of Cu or Ag, HSE06 missed the measured gap by 0.35 eV on average, and was usually too narrow.", "Coordinates of k are in the reciprocal axes of the conventional cell.", "The remaining notes are on the crystal's structure and ground state.", "r²SCAN binds monovalent Cu in halides too weakly against divalent Cu and the metal, by 0.3 to 0.5 eV for each Cu atom in our tests against measurement. So it makes the real CuCl, CuBr and CuI unstable, and halides with less Cu too stable.", "r²SCAN+rVV10 puts Cu's and Ag's filled d levels too high, so such a compound's gap is typically 0.6 to 1.1 eV too narrow, and can close."], "caution": "Some of these results are doubtful; see the notes after them.", "values": {"refractive_index_at_long_wavelengths": 2.0, "electronic_permittivity": 4.0, "refractive_index_at_589_nm": 2.07, "refractive_index_at_589_nm_by_polarisation": {"along b": 1.98, "along c": 2.03, "perpendicular to the bc plane": 2.18}, "birefringence_at_long_wavelengths": 0.184, "birefringence_at_589_nm": 0.204, "abbe_number": 20, "onset_of_direct_absorption_at_1_per_μm_eV": 3.65, "onset_above_band_gap_eV": 0.04, "onset_of_direct_absorption_at_10_per_μm_eV": 4.49, "direct_absorption_at_589_nm_per_μm": 0, "efficiency_of_an_ideal_solar_cell_0.5_μm_thick_by_direct_absorption_percent": 0.6}, "structure": {"cell": {"a": 15.566, "b": 4.035, "c": 16.9, "beta": 110.39}, "sites": [["Cu", "4e", 0.0795, 0.0977, 0.2345], ["Cu", "4e", 0.1761, 0.5946, 0.2113], ["C", "4e", 0.1758, 0.6303, 0.549], ["C", "4e", 0.3082, 0.6538, 0.1159], ["C", "4e", 0.3138, 0.6965, 0.5426], ["C", "4e", 0.3842, 0.4962, 0.173], ["C", "4e", 0.3937, 0.699, 0.5236], ["C", "4e", 0.4644, 0.4971, 0.1549], ["C", "4e", 0.469, 0.6467, 0.0816], ["N", "4e", 0.2204, 0.6988, 0.1176], ["N", "4e", 0.2281, 0.5633, 0.5018], ["H", "4e", 0.1056, 0.5486, 0.5315], ["H", "4e", 0.2086, 0.0657, 0.9469], ["H", "4e", 0.3803, 0.1214, 0.7293], ["H", "4e", 0.3972, 0.5847, 0.4668], ["H", "4e", 0.467, 0.1382, 0.4302], ["H", "4e", 0.4751, 0.6225, 0.8019], ["I", "4e", 0.006, 0.1003, 0.3618], ["I", "4e", 0.2515, 0.1169, 0.3167]], "relaxed_in": "r²SCAN+rVV10", "starting_structure": "a measured one from the Crystallography Open Database"}, "ground_state": {"method": "r²SCAN+rVV10", "program": "dft", "energy_above_hull_meV_per_atom": 178, "magnetic_order": "none"}, "notes_on_the_results": {"notes": ["Every transition is moved up by 1.02 eV, which makes the least direct gap 3.61 eV, as in HSE06. That is also its band gap.", "The transition across r²SCAN+rVV10's least direct gap, at the zone-boundary point k = (0.5, 0, 0), is weak: its Kane energy 2|p|²/m is 0.19 eV, as a mean over polarisations. That is summed over the 4 transitions within about 0.03 eV of the lowest. The first transition at that point whose mean Kane energy is 1 eV or more lies 0.50 eV higher.", "Some polarisation reaches 1 per μm at 3.61 eV, and at 3.93 eV all of them do, a spread of 0.32 eV. The first polarisation lies along b and the last at 21° from c, 90° apart. In between, the strongest absorption falls back to 1.6 per μm, at 3.86 eV.", "Up to 11 eV, the mean ε₂, smoothed by 0.1 eV, has peaks of 6.1 at 5.4 eV, 4.9 at 6.5 eV and 5.6 at 8.3 eV.", "Spin–orbit coupling, which is left out, narrows the least direct gap by 0.10 eV, and may move the onsets by as much.", "The remaining notes are on the crystal's structure and ground state.", "Its volume ends 6% smaller than in the measured structure from which it began. The calculation leaves out thermal and zero-point expansion."]}, "run_times": {"this_property": ["HSE06 single point with band energies (76 atoms, 6 k-points, bands at 7 k-points): 43 s on 32 vCPUs (Intel Xeon).", "r²SCAN+rVV10 single point with independent-particle optics (76 atoms, 24 k-points, 12-point k-mesh for the optics, 448 bands, k·p interpolation between the k-points): 2.0 min on 16 vCPUs (Intel Xeon).", "r²SCAN+rVV10 single point with independent-particle optics (76 atoms, 24 k-points, 1 k-point for the optics, 115 empty bands): 56 s on 16 vCPUs (Intel Xeon).", "Together these used 69 vCPU-minutes."]}}